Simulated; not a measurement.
{"material": "amorphous SiO₂/largely crystalline HfO₂ with an oxide layer of 75% Zr and 25% Ge", "family": "dipole layers between amorphous silica and largely crystalline hafnia", "design": {"dopant": "Zr", "codopant": "Ge", "share": 25}, "added_cations_1e14_per_cm2": {"Ge": 1.81, "Zr": 5.44}, "method": "Learned potentials made this structure. NEP89 quenched the two films, and PET-MAD relaxed them, and then, with every mass set to 25 u, melted the middle of the stack at 5000 K, held it at 3200 K for 4.5 ps, cooled it to 1400 K in 9 ps and then to 100 K, and relaxed it. r²SCAN at 500 eV (PAW, Γ point, dipole correction) then relaxed it for up to 12 steps, towards 0.12 eV/Å. Atoms tagged 0 stayed where the potentials put them, and those tagged 2 moved as one body. The undoped stacks' and crystalline oxides' values were calculated beforehand in the DFT code, with the same PAW files. A threshold shift is the vacuum step of a blank, which is the same stack with a layer of HfO₂, less this stack's.", "check_against_measurements": "This method missed its check: for six elements, differences between mean shifts were 0.32 V off, where 0.25 was allowed and predicting no change gives 0.44. That supports a large change's direction, and not its size. The other quantities are unchecked. No measured shift was compared for Ge. No measured shift was compared for Zr.", "limits": "There is no silicon channel, gate metal or fixed charge, and the layer was put at the interface by hand. The potentials have no explicit long-range electrostatics. PET-MAD's energies favour large dipoles more than r²SCAN's do, so it probably exaggerates differences between layers. The slab's free faces can set its gap. The melt's height is fixed by an assumed volume for each oxide, which the added thickness mostly repeats.", "note": "This is one small glass. Its step scatters from glass to glass by 0.6 to 1.2 V, depending on the layer, so only the mean of many is a prediction. A state's shares are as the DFT code divides it among the atoms, and another division would give other shares.", "zero_of_the_shifts": "The blank only adds HfO₂ to HfO₂, which should shift nothing, yet its vacuum step lies 0.26 ± 0.05 V from that of the stack with no layer, for an unknown cause. So the zero of these shifts is unsure by about that much, and those from the blank were mostly more negative than the measured ones. This layer's mean shift is negative from the blank and positive from the stack with no layer, so the calculation doesn't show which way it moves a threshold.", "threshold_shift_of_all_cells_V": {"mean": -0.097, "standard_error": 0.07, "cells": 127, "mean_from_the_stack_with_no_layer": 0.168}, "r2SCAN": {"vacuum_step_hafnia_less_silica_eV": -0.822, "slab_gap_eV": 4.154, "highest_filled_state_shares": {"Si": 0.0, "O": 0.95, "Hf": 0.04, "Zr": 0.0, "Ge": 0.01}, "lowest_empty_state_shares": {"Si": 0.01, "O": 0.36, "Hf": 0.02, "Zr": 0.55, "Ge": 0.06}, "threshold_shift_V": -0.704, "largest_force_left_eV_per_angstrom": 0.107, "dopants": {"Ge": {"effective_coordination_number": 3.95, "oxygen_bond_angstrom": 1.746, "share_of_its_oxygens_on_Si": 0.14, "share_of_its_oxygens_on_Hf": 0.29}, "Zr": {"effective_coordination_number": 4.63, "oxygen_bond_angstrom": 2.029, "share_of_its_oxygens_on_Si": 0.42, "share_of_its_oxygens_on_Hf": 0.54}}, "Si_O_Si_bridges": 40, "oxygens_on_one_Si": 16, "O_O_bonds": 0}, "structure_from_the_learned_potentials": {"cell_angstrom": [10.5, 10.5, 29.0], "elements": "Si Si O O Si O Si O Si Si O O O O O O Si O O Si O O Si O O O O O Si O O O O Si O O Si Si O O Si O Si Si O O Si Si O O O O O O Si O O O O O O O Si O O Si O Si Si O O Si O O O Hf Hf O Hf Hf O Hf Hf O O O O O O Hf O O O O O O O O O Hf Hf O O O Hf Hf O O O Hf O O O O Hf O Hf O O Hf Hf O Hf Hf Hf Hf O O O O O Hf O Hf O O O O O Hf O O O Hf O Zr O Zr O O Ge Zr Zr O O O O O O O Zr O Zr O O O Ge O", "tags": "101011110001111000100001101100000001100111100011101010011100011000010001112212221112122122111221222121121112122221211122121121211122221121211122111111111111111111111111", "positions_angstrom": [[5.878, 0.376, 16.787], [3.743, 7.962, 6.062], [3.241, 10.298, 12.865], [6.683, 7.696, 7.957], [6.079, 8.511, 12.876], [1.198, 7.778, 9.417], [9.352, 1.976, 11.709], [2.741, 5.678, 9.179], [7.82, 4.75, 7.115], [2.595, 2.684, 7.391], [5.491, 1.182, 6.228], [6.063, 5.058, 12.645], [2.134, 7.916, 13.754], [8.532, 3.366, 11.383], [6.704, 9.804, 9.891], [7.615, 5.301, 8.633], [2.109, 6.927, 8.371], [10.08, 1.79, 8.228], [6.452, 6.403, 10.45], [6.416, 6.373, 8.841], [4.412, 10.348, 8.19], [3.906, 3.559, 7.71], [4.159, 0.345, 6.654], [9.877, 2.046, 13.238], [8.375, 0.67, 11.469], [9.396, 4.462, 6.951], [4.702, 0.688, 10.806], [4.764, 1.974, 13.208], [6.806, 7.455, 6.345], [1.114, 6.364, 7.239], [6.284, 1.548, 8.725], [2.072, 2.208, 8.827], [2.573, 7.153, 5.21], [4.028, 4.717, 8.831], [5.128, 5.672, 8.178], [1.289, 10.267, 14.427], [10.469, 8.843, 9.225], [6.64, 1.864, 7.159], [7.368, 5.939, 6.089], [5.783, 10.104, 13.058], [2.595, 3.607, 16.404], [9.342, 9.015, 10.367], [2.672, 9.411, 14.109], [9.496, 8.738, 6.417], [3.752, 9.564, 5.762], [1.523, 3.654, 6.718], [4.898, 2.553, 14.714], [0.717, 1.383, 9.293], [4.524, 4.283, 10.278], [0.493, 5.216, 5.022], [4.868, 7.759, 12.108], [6.892, 3.44, 6.882], [7.237, 0.878, 17.555], [9.544, 8.254, 7.978], [1.056, 6.641, 5.647], [0.797, 10.257, 9.137], [3.782, 9.115, 15.289], [0.18, 1.826, 10.747], [3.296, 7.754, 7.626], [2.926, 1.389, 6.501], [8.011, 1.134, 6.762], [1.37, 2.509, 16.357], [4.615, 0.534, 12.436], [10.473, 7.84, 5.465], [5.292, 7.533, 5.729], [9.605, 1.288, 6.734], [10.063, 10.273, 6.352], [5.488, 0.308, 9.414], [0.107, 3.94, 6.014], [7.954, 8.522, 5.875], [10.096, 2.412, 5.625], [7.971, 9.675, 10.942], [3.103, 9.185, 20.107], [8.806, 2.787, 16.016], [1.829, 4.014, 22.161], [8.548, 0.513, 23.543], [6.966, 5.886, 18.578], [4.547, 7.519, 21.968], [3.302, 0.515, 23.553], [5.963, 2.264, 22.442], [4.411, 6.176, 15.099], [1.56, 9.224, 18.494], [1.599, 2.154, 18.634], [9.799, 4.017, 21.957], [3.068, 2.297, 20.088], [9.798, 0.516, 21.961], [4.598, 2.268, 23.919], [5.672, 9.223, 20.31], [4.548, 0.519, 21.965], [0.715, 5.765, 22.443], [5.968, 4.013, 18.248], [0.392, 9.295, 20.259], [2.141, 5.181, 16.431], [9.797, 7.516, 21.958], [1.828, 7.517, 22.163], [3.183, 5.563, 19.705], [9.846, 2.268, 23.917], [7.406, 9.266, 23.967], [7.405, 5.761, 23.972], [5.117, 7.825, 16.077], [5.963, 9.265, 22.445], [3.281, 3.332, 17.852], [9.658, 8.058, 14.315], [2.155, 2.265, 23.978], [9.473, 7.586, 19.895], [9.561, 0.675, 19.899], [5.658, 5.774, 20.225], [2.156, 9.266, 23.977], [2.838, 7.576, 18.174], [3.3, 7.515, 23.554], [7.077, 0.515, 22.151], [4.548, 4.022, 21.967], [1.828, 0.515, 22.164], [0.466, 5.801, 20.329], [0.715, 2.265, 22.446], [5.582, 2.164, 20.296], [6.414, 5.496, 14.692], [8.387, 5.842, 20.186], [9.847, 9.261, 23.917], [8.552, 7.512, 23.544], [9.634, 4.198, 19.831], [7.404, 2.263, 23.966], [4.114, 0.497, 19.896], [4.157, 7.456, 19.82], [0.714, 9.264, 22.446], [1.615, 5.88, 18.466], [7.078, 4.015, 22.152], [6.664, 6.221, 16.499], [8.234, 5.537, 13.782], [2.653, 0.448, 18.377], [7.074, 7.513, 22.159], [3.3, 4.015, 23.554], [9.846, 5.762, 23.914], [8.551, 4.012, 23.542], [0.28, 7.385, 18.444], [0.404, 2.266, 20.353], [4.597, 5.766, 23.929], [8.373, 9.559, 19.922], [2.154, 5.766, 23.974], [4.504, 3.816, 19.739], [9.524, 6.325, 11.812], [3.038, 5.279, 12.726], [4.599, 9.268, 23.923], [5.96, 5.763, 22.45], [0.171, 0.6, 18.292], [6.834, 9.255, 18.667], [1.035, 8.817, 16.581], [2.434, 6.066, 14.376], [5.133, 1.313, 15.757], [8.529, 2.39, 19.392], [0.044, 9.245, 15.258], [10.211, 1.798, 15.167], [4.552, 5.795, 11.625], [8.025, 7.644, 18.409], [6.394, 9.39, 16.402], [6.113, 3.552, 15.051], [0.663, 4.046, 18.487], [5.447, 7.602, 18.225], [0.504, 5.532, 14.245], [5.073, 0.023, 18.154], [7.62, 2.912, 17.6], [8.541, 4.634, 18.076], [7.894, 5.217, 11.611], [9.43, 0.043, 15.564], [7.502, 8.587, 12.067], [6.297, 7.713, 14.289], [9.747, 6.478, 13.563], [3.503, 3.328, 15.088]]}, "structure_after_r2SCAN": {"cell_angstrom": [10.5, 10.5, 29.0], "elements": "Si Si O O Si O Si O Si Si O O O O O O Si O O Si O O Si O O O O O Si O O O O Si O O Si Si O O Si O Si Si O O Si Si O O O O O O Si O O O O O O O Si O O Si O Si Si O O Si O O O Hf Hf O Hf Hf O Hf Hf O O O O O O Hf O O O O O O O O O Hf Hf O O O Hf Hf O O O Hf O O O O Hf O Hf O O Hf Hf O Hf Hf Hf Hf O O O O O Hf O Hf O O O O O Hf O O O Hf O Zr O Zr O O Ge Zr Zr O O O O O O O Zr O Zr O O O Ge O", "tags": "101011110001111000100001101100000001100111100011101010011100011000010001112212221112122122111221222121121112122221211122121121211122221121211122111111111111111111111111", "positions_angstrom": [[5.479, 0.355, 16.643], [3.743, 7.962, 6.062], [3.083, 10.299, 12.729], [6.683, 7.696, 7.957], [5.953, 8.52, 12.804], [1.195, 7.774, 9.414], [9.265, 1.972, 11.617], [2.759, 5.697, 9.199], [7.82, 4.75, 7.115], [2.595, 2.684, 7.391], [5.491, 1.182, 6.228], [5.847, 5.006, 12.571], [1.915, 7.885, 13.492], [8.398, 3.297, 11.208], [6.684, 9.783, 9.838], [7.615, 5.301, 8.633], [2.109, 6.927, 8.371], [10.08, 1.79, 8.228], [6.375, 6.414, 10.436], [6.416, 6.373, 8.841], [4.412, 10.348, 8.19], [3.906, 3.559, 7.71], [4.159, 0.345, 6.654], [9.717, 2.134, 13.153], [8.328, 0.643, 11.418], [9.396, 4.462, 6.951], [4.664, 0.68, 10.757], [4.58, 2.001, 13.096], [6.806, 7.455, 6.345], [1.114, 6.364, 7.239], [6.284, 1.548, 8.725], [2.072, 2.208, 8.827], [2.573, 7.153, 5.21], [4.028, 4.717, 8.831], [5.128, 5.672, 8.178], [1.054, 10.222, 14.214], [10.458, 8.833, 9.24], [6.64, 1.864, 7.159], [7.368, 5.939, 6.089], [5.627, 10.104, 13.038], [2.282, 3.611, 16.252], [9.316, 8.986, 10.367], [2.434, 9.373, 13.908], [9.496, 8.738, 6.417], [3.752, 9.564, 5.762], [1.523, 3.654, 6.718], [4.612, 2.562, 14.613], [0.714, 1.378, 9.294], [4.522, 4.255, 10.262], [0.493, 5.216, 5.022], [4.753, 7.788, 11.995], [6.892, 3.44, 6.882], [6.82, 0.898, 17.397], [9.544, 8.254, 7.978], [1.056, 6.641, 5.647], [0.783, 10.251, 9.141], [3.496, 9.043, 15.118], [0.144, 1.826, 10.73], [3.296, 7.754, 7.626], [2.926, 1.389, 6.501], [8.011, 1.134, 6.762], [1.057, 2.518, 16.195], [4.478, 0.53, 12.373], [10.473, 7.84, 5.465], [5.292, 7.533, 5.729], [9.605, 1.288, 6.734], [10.063, 10.273, 6.352], [5.482, 0.304, 9.398], [0.107, 3.94, 6.014], [7.954, 8.522, 5.875], [10.096, 2.412, 5.625], [7.93, 9.65, 10.91], [2.629, 9.178, 19.926], [8.459, 2.786, 15.879], [1.314, 4.0, 21.987], [8.034, 0.499, 23.369], [6.524, 5.867, 18.466], [4.032, 7.505, 21.794], [2.787, 0.501, 23.379], [5.448, 2.251, 22.268], [4.175, 6.151, 14.861], [1.122, 9.215, 18.333], [1.16, 2.15, 18.462], [9.284, 4.004, 21.783], [2.584, 2.288, 19.929], [9.283, 0.502, 21.787], [4.083, 2.255, 23.745], [5.183, 9.187, 20.144], [4.033, 0.505, 21.791], [0.2, 5.752, 22.269], [5.526, 4.027, 18.107], [-0.089, 9.287, 20.073], [1.849, 5.186, 16.27], [9.282, 7.503, 21.784], [1.313, 7.503, 21.989], [2.714, 5.537, 19.528], [9.331, 2.254, 23.743], [6.891, 9.252, 23.793], [6.89, 5.747, 23.798], [4.833, 7.777, 15.923], [5.448, 9.252, 22.271], [2.918, 3.303, 17.707], [9.433, 8.049, 14.087], [1.64, 2.252, 23.804], [9.034, 7.57, 19.718], [9.092, 0.687, 19.703], [5.173, 5.779, 20.075], [1.641, 9.252, 23.803], [2.382, 7.556, 18.034], [2.785, 7.502, 23.381], [6.562, 0.501, 21.977], [4.033, 4.009, 21.793], [1.313, 0.502, 21.991], [-0.011, 5.804, 20.136], [0.2, 2.251, 22.272], [5.096, 2.138, 20.114], [6.211, 5.469, 14.579], [7.923, 5.811, 20.031], [9.332, 9.248, 23.743], [8.036, 7.498, 23.37], [9.18, 4.175, 19.642], [6.889, 2.249, 23.792], [3.644, 0.494, 19.719], [3.692, 7.44, 19.651], [0.199, 9.251, 22.272], [1.166, 5.873, 18.282], [6.563, 4.002, 21.978], [6.319, 6.203, 16.381], [8.03, 5.515, 13.662], [2.21, 0.442, 18.195], [6.559, 7.499, 21.985], [2.785, 4.001, 23.38], [9.332, 5.749, 23.74], [8.036, 3.999, 23.368], [-0.177, 7.381, 18.243], [-0.074, 2.262, 20.17], [4.082, 5.752, 23.755], [7.902, 9.579, 19.767], [1.64, 5.752, 23.8], [4.037, 3.805, 19.572], [9.311, 6.249, 11.661], [2.799, 5.281, 12.525], [4.084, 9.254, 23.749], [5.446, 5.749, 22.276], [-0.276, 0.611, 18.097], [6.386, 9.236, 18.54], [0.712, 8.802, 16.39], [2.199, 6.052, 14.188], [4.723, 1.277, 15.606], [8.065, 2.394, 19.19], [-0.22, 9.251, 15.039], [9.89, 1.815, 15.076], [4.376, 5.832, 11.552], [7.571, 7.634, 18.283], [6.035, 9.379, 16.274], [5.838, 3.525, 15.044], [0.226, 4.033, 18.293], [5.005, 7.572, 18.053], [0.276, 5.5, 14.082], [4.641, 0.0, 17.985], [7.164, 2.935, 17.383], [8.101, 4.627, 17.899], [7.705, 5.115, 11.514], [9.134, 0.023, 15.321], [7.395, 8.609, 12.038], [6.124, 7.675, 14.193], [9.537, 6.458, 13.398], [3.216, 3.352, 14.942]]}, "run_times": ["melt and quench of 2 cells with the learned potential PET-MAD, 64 runs (168 atoms): 2,061 to 4,903 s each on 4 vCPUs (AMD EPYC, Intel Xeon).", "r²SCAN relaxation, 128 runs (168 atoms): 101 to 600 s each on 16 vCPUs (AMD EPYC, Intel Xeon).", "HSE06 single point, 4 runs (168 atoms): 434 to 776 s each on 16 vCPUs (AMD EPYC, Intel Xeon)."]}